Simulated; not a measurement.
{"formula": "AgNiF6", "space_group": "R-3", "property": "band gap and magnetic moments under pressure", "method": {"name": "r²SCAN+U (U = 2.4 eV on Ni), from cells of slightly less and more volume with the shape and atoms relaxed, at 0 K", "program": "dft", "known_error": "In our tests of r²SCAN on nine mostly stiff crystals without moments, the gap's dE/d ln V was on average 1.0 eV from the measured one and its dE/dP 7 meV per GPa, though a soft crystal's error per GPa can be many times that, and those tests say nothing of a magnet's slopes."}, "notes": ["The remaining notes are on the crystal's structure and ground state.", "r²SCAN+U can choose the wrong magnetic order, or give one to a crystal that really has none."], "caution": "The crystal's structure or ground state is in some doubt; see the notes after the results.", "values": {"gap_slope_with_pressure_meV_per_GPa": -33.5, "gap_slope_with_log_volume_eV": 1.11, "least_direct_gap_slope_with_log_volume_eV": 1.37, "log_moment_slope_with_log_volume": 0.0, "hydrostatic_bulk_modulus_GPa": 33.2}, "structure": {"cell": {"a": 4.978, "c": 13.707}, "sites": [["Ag", "3a", 0, 0, 0], ["Ni", "3b", 0, 0, 0.5], ["F", "18f", 0.0247, 0.3693, 0.2453]], "relaxed_in": "r²SCAN+U (U = 2.4 eV on Ni)", "starting_structure": "a calculated one from the Alexandria database"}, "ground_state": {"method": "r²SCAN+U", "program": "dft", "energy_above_hull_meV_per_atom": 26, "band_gap_eV": 0.45, "magnetic_order": "ferrimagnetic", "kind_of_order_is_decided_in_this_method": false}, "notes_on_the_results": {"notes": ["With 2% less and more volume (steps of 0.02 in ln V), and the shape and atoms relaxed, in the same magnetic order, the pressure changes by +0.71 and −0.62 GPa, which is a bulk modulus of 33.2 GPa. Each 1% of volume changes a by 0.52% and c by −0.05%.", "The r²SCAN+U gap changes by −25 meV when squeezed and by +19 meV when stretched, so dE/d ln V is 1.11 eV and dE/dP is −33.5 meV per GPa.", "The least direct gap changes by −29 meV when squeezed and by +26 meV when stretched, so its dE/d ln V is 1.37 eV and its dE/dP is −41.1 meV per GPa.", "The integral of the spin density's size, which is 0.33 μB per atom, changes by −0.01% when squeezed and by −0.02% when stretched, so d ln m/d ln V is 0.00. The net moment doesn't change.", "The remaining notes are on the crystal's structure and ground state.", "The magnetic order is undecided, since the states that were compared may fill their orbitals differently.", "In its magnetic order, a distortion shifts atoms by up to 0.06 Å, which is averaged out in the structure that is given.", "The crystal has moments on Ag, which has no U, and in our tests on such compounds the gap in r²SCAN+U was typically a third of HSE06's."]}, "run_times": {"this_property": ["r²SCAN+U relaxation in a fixed cell, 9 runs (32 atoms, 112 k-points, spin-polarised): from 1.7 min (2 steps) to 5.2 min (6 steps) on 16 vCPUs (AMD EPYC), summing to 30 min.", "r²SCAN+U single point, 3 runs (16 atoms, 224 k-points, spin-polarised): 26 to 34 s each on 16 vCPUs (AMD EPYC), summing to 89 s.", "r²SCAN+U single point with band energies, 3 runs (16 atoms, 224 k-points, bands at 88 k-points, spin-polarised): 28 to 31 s each on 16 vCPUs (AMD EPYC), summing to 87 s.", "Together these used 8.8 vCPU-hours."]}}